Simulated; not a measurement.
{"formula": "CaMg14FeO16", "space_group": "Pmmm", "property": "band gap", "method": {"name": "HSE06, without phonons or spin–orbit coupling", "program": "dft", "known_error": "In our tests on 44 magnetic insulators of 3d metals, HSE06 missed the measured gap, mostly an edge of absorption, by 0.7 eV on average, and was usually too wide."}, "notes": ["Excitations within a partly filled d shell can absorb light far below this gap.", "The remaining notes are on the crystal's structure and ground state.", "r²SCAN+U can choose the wrong magnetic order, or give one to a crystal that really has none."], "caution": "The crystal's structure or ground state is in some doubt; see the notes after the results.", "values": {"band_gap_eV": 3.36, "gap_type": null, "least_direct_gap_eV": null, "sizes_of_the_largest_moments_within_atomic_spheres_μB": {"Fe": 3.37}}, "structure": {"cell": {"a": 4.289, "b": 8.482, "c": 8.532}, "sites": [["Ca", "1a", 0, 0, 0], ["Mg", "1c", 0, 0, 0.5], ["Mg", "1g", 0, 0.5, 0.5], ["Mg", "2o", 0.5, 0.2558, 0], ["Mg", "2p", 0.5, 0.2513, 0.5], ["Mg", "2s", 0.5, 0, 0.2561], ["Mg", "2t", 0.5, 0.5, 0.2502], ["Mg", "4u", 0, 0.2536, 0.2552], ["Fe", "1e", 0, 0.5, 0], ["O", "1b", 0.5, 0, 0], ["O", "1d", 0.5, 0, 0.5], ["O", "1f", 0.5, 0.5, 0], ["O", "1h", 0.5, 0.5, 0.5], ["O", "2m", 0, 0.2622, 0], ["O", "2n", 0, 0.2511, 0.5], ["O", "2q", 0, 0, 0.2635], ["O", "2r", 0, 0.5, 0.2601], ["O", "4v", 0.5, 0.25, 0.2495]], "relaxed_in": "r²SCAN+U (U = 2.5 eV on Fe)", "starting_structure": "a calculated one from the Materials Project"}, "ground_state": {"method": "r²SCAN+U", "program": "dft", "energy_above_hull_meV_per_atom": 42, "band_gap_eV": 3.03, "magnetic_order": "antiferromagnetic"}, "notes_on_the_results": {"notes": ["Whether the gap is direct is left open, since the calculated cell, of 64 atoms, is nearly 32 copies of a smaller one, whose bands it folds together.", "The remaining notes are on the crystal's structure and ground state.", "The lowest calculated mixture of competing phases rests on the fitted energy of Fe, with which that metal's compounds are usually off by 0.1 eV for each of its atoms, and seldom by over 0.3. Alloys and other metal-rich compounds of Fe are left out in r²SCAN+U, and one of them might lower the mixture."]}, "run_times": {"this_property": ["HSE06 single point (64 atoms, 2×2×2 k-mesh, spin-polarised): 47 s on 16 vCPUs (AMD EPYC).", "HSE06 single point (64 atoms, 2×2×2 k-mesh, spin-polarised): 34 s on 32 vCPUs (AMD EPYC).", "PBEsol+U single point, 2 runs (64 atoms, 9 k-points, spin-polarised): 20 to 21 s each on 4 vCPUs (AMD EPYC).", "PBEsol+U search for the lowest filling of the orbitals (64 atoms, 9 k-points, spin-polarised, light settings): 3.6 min on 16 vCPUs (AMD EPYC).", "Together these used 90 vCPU-minutes."]}}